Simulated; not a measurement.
{"series": "Exchange of Cp in TiCp(OMe)3 with a co-reactant, in the gas", "what_changes": "the co-reactant", "about": "These values are gathered from the members' own records, and the series may have further members that aren't given here. A pair of members is compared in the methods that have both. The methods disagree on it if two put it in opposite orders, each by more than any stated margin, and it's otherwise too close to tell if one is within that margin. Signs are counted likewise. A percentage is null where the mean size is within the margin. Agreement between methods doesn't show that they're right.", "quantities": [{"quantity": "the reaction's enthalpy at 298 K, in kJ/mol", "methods_and_checks": ["Single points, in Gaussian bases, on PBE0-D3(BJ) structures, with shared vibrational and spin–orbit terms. CCSD(T) is in a triple-zeta basis, with MP2's correction to quadruple zeta. A member may never have been made. The check that follows covers only the members that are marked as within it. On 30 measured exchange enthalpies (nearly all the mean, per ligand, of replacing all of a centre's halides, methyls or hydrides with HF or water), ωB97M-V is off by a mean of 5 kJ/mol (11%), and passes the marks that were set beforehand."], "members": [{"member": "H2, which leaves H on the centre and gives H–Cp", "ωB97M-V": 127.9, "PBE0-D3(BJ)": 133.4, "r²SCAN-D4": 147.3, "ωB97M(2)": 144.9, "CCSD(T)": 142.8}, {"member": "HF, which leaves F on the centre and gives H–Cp", "ωB97M-V": -50.5, "PBE0-D3(BJ)": -45.4, "r²SCAN-D4": -52.3, "ωB97M(2)": -38.1, "CCSD(T)": -34.4}, {"member": "NH3, which leaves NH2 on the centre and gives H–Cp", "ωB97M-V": 63.2, "PBE0-D3(BJ)": 65.8, "r²SCAN-D4": 67.5, "ωB97M(2)": 76.2, "CCSD(T)": 70.9}, {"member": "H2O, which leaves OH on the centre and gives H–Cp", "ωB97M-V": 7.6, "PBE0-D3(BJ)": 11.9, "r²SCAN-D4": 8.7, "ωB97M(2)": 19.9, "CCSD(T)": 18.3}], "agreement": {"margin": 4.0, "all methods": {"on_each_member's_sign": {"agree": 4, "disagree": 0}, "on_each_pair's_order": {"agree": 6, "disagree": 0}}, "PBE0-D3(BJ) against ωB97M-V": {"on_each_member's_sign": {"agree": 4, "disagree": 0}, "on_each_pair's_order": {"agree": 6, "disagree": 0}, "mean_difference": 4.37, "mean_absolute_difference_as_percent_of_the_mean_size": 7.0, "mean_absolute_difference_in_changes_between_members_as_percent_of_their_mean_size": 1.6}, "r²SCAN-D4 against ωB97M-V": {"on_each_member's_sign": {"agree": 4, "disagree": 0}, "on_each_pair's_order": {"agree": 6, "disagree": 0}, "mean_difference": 5.75, "mean_absolute_difference_as_percent_of_the_mean_size": 10.7, "mean_absolute_difference_in_changes_between_members_as_percent_of_their_mean_size": 11.3}, "ωB97M(2) against ωB97M-V": {"on_each_member's_sign": {"agree": 4, "disagree": 0}, "on_each_pair's_order": {"agree": 6, "disagree": 0}, "mean_difference": 13.7, "mean_absolute_difference_as_percent_of_the_mean_size": 22.0, "mean_absolute_difference_in_changes_between_members_as_percent_of_their_mean_size": 2.5}, "CCSD(T) against ωB97M-V": {"on_each_member's_sign": {"agree": 4, "disagree": 0}, "on_each_pair's_order": {"agree": 6, "disagree": 0}, "mean_difference": 12.4, "mean_absolute_difference_as_percent_of_the_mean_size": 19.8, "mean_absolute_difference_in_changes_between_members_as_percent_of_their_mean_size": 5.0}}}, {"quantity": "the saddle point's enthalpy over the separate reactants at 298 K, in kJ/mol", "methods_and_checks": ["Single points, in Gaussian bases, on PBE0-D3(BJ) structures, with shared vibrational and spin–orbit terms. CCSD(T) is in a triple-zeta basis, with MP2's correction to quadruple zeta. A member may never have been made. The check that follows covers only the members that are marked as within it. A check on 9 measured activation energies (of β-hydride elimination from alkyls of B, Al and Ga, and of the decay of SiH4, Si2H6 and GeH4) missed its marks, as only 5 gave a saddle in PBE0. With ωB97M-V added for such saddles, 9 of the same cases give one, and ωB97M-V is off by a mean of 10 kJ/mol (6.3%), and most on Si2H6, whose saddle lies under its products. Its changes between like molecules are 83% off, and too few are clear for a verdict. Any complex of the two reactants isn't calculated here. Where a Lewis acid meets a base such as NH3 or H2O, the barrier from their complex can be higher by 100 kJ/mol or more."], "members": [{"member": "H2, which leaves H on the centre and gives H–Cp", "ωB97M-V": 202.6, "PBE0-D3(BJ)": 183.9, "r²SCAN-D4": 184.2, "ωB97M(2)": 207.9, "CCSD(T)": 207.5}, {"member": "HF, which leaves F on the centre and gives H–Cp", "ωB97M-V": 48.6, "PBE0-D3(BJ)": 43.0, "r²SCAN-D4": 23.5, "ωB97M(2)": 54.7, "CCSD(T)": 59.8}, {"member": "NH3, which leaves NH2 on the centre and gives H–Cp", "ωB97M-V": 123.5, "PBE0-D3(BJ)": 106.6, "r²SCAN-D4": 101.6, "ωB97M(2)": 132.5, "CCSD(T)": 127.9}, {"member": "H2O, which leaves OH on the centre and gives H–Cp", "ωB97M-V": 82.2, "PBE0-D3(BJ)": 73.1, "r²SCAN-D4": 57.7, "ωB97M(2)": 88.3, "CCSD(T)": 87.8}], "agreement": {"margin": 4.0, "all methods": {"on_each_member's_sign": {"agree": 4, "disagree": 0}, "on_each_pair's_order": {"agree": 6, "disagree": 0}}, "PBE0-D3(BJ) against ωB97M-V": {"on_each_member's_sign": {"agree": 4, "disagree": 0}, "on_each_pair's_order": {"agree": 6, "disagree": 0}, "mean_difference": -12.6, "mean_absolute_difference_as_percent_of_the_mean_size": 11.0, "mean_absolute_difference_in_changes_between_members_as_percent_of_their_mean_size": 9.4}, "r²SCAN-D4 against ωB97M-V": {"on_each_member's_sign": {"agree": 4, "disagree": 0}, "on_each_pair's_order": {"agree": 6, "disagree": 0}, "mean_difference": -22.5, "mean_absolute_difference_as_percent_of_the_mean_size": 19.7, "mean_absolute_difference_in_changes_between_members_as_percent_of_their_mean_size": 4.5}, "ωB97M(2) against ωB97M-V": {"on_each_member's_sign": {"agree": 4, "disagree": 0}, "on_each_pair's_order": {"agree": 6, "disagree": 0}, "mean_difference": 6.63, "mean_absolute_difference_as_percent_of_the_mean_size": 5.8, "mean_absolute_difference_in_changes_between_members_as_percent_of_their_mean_size": 2.2}, "CCSD(T) against ωB97M-V": {"on_each_member's_sign": {"agree": 4, "disagree": 0}, "on_each_pair's_order": {"agree": 6, "disagree": 0}, "mean_difference": 6.53, "mean_absolute_difference_as_percent_of_the_mean_size": 5.7, "mean_absolute_difference_in_changes_between_members_as_percent_of_their_mean_size": 4.2}}}]}